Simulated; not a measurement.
{"formula": "Sm2Mn3Sb4S12", "space_group": "P-1", "property": "relaxed structure and ground state", "method": {"name": "SCAN", "program": "VASP 6.6.1", "in_general": "The crystal is relaxed with density functional theory in VASP, a plane-wave PAW code, using SCAN, a meta-GGA functional, with spin. DFT starts from a learned potential's guess (PET-MAD or PET-OMat) where that lies near the starting structure, and from the starting structure too where the guess goes far. A few collinear magnetic orders are tried wherever a moment survives, and the relaxation keeps the starting symmetry unless such an order lowers it. All this is at 0 K, for perfectly ordered crystals, without zero-point energy, spin–orbit coupling, a Hubbard U or long-range dispersion forces. VASP gives the energies, forces and stresses, and our own optimiser moves the atoms and the cell, with the stress corrected for the finite cutoff.", "caveats": ["Sm's empty 4f level may really lie below the conduction band, and narrow the gap.", "Holding 4f in the core can leave false steps in formation energy against La and Lu, which keep it in the valence. We haven't measured them in SCAN. A frozen 4f shell overstates the lanthanides' contraction. In our r²SCAN tests against measured cells, insulators' volumes were typically 2% too large with Pr or Nd and 1 to 2% too small with Dy to Tm, against 0.5% too large with Y, La or Lu.", "Our PAW files hold the 4f electrons of Sm in the core, as those of a trivalent ion, so its 4f moments and levels are left out unless a method treats that shell by name."]}, "notes": ["Sm is calculated as trivalent, with its 4f electrons held in the core, so their moment and levels are left out.", "Holding 4f in the core can leave false steps in formation energy against La and Lu, which keep it in the valence. We haven't measured them in SCAN. A frozen 4f shell overstates the lanthanides' contraction. In our r²SCAN tests against measured cells, insulators' volumes were typically 2% too large with Pr or Nd and 1 to 2% too small with Dy to Tm, against 0.5% too large with Y, La or Lu. Sm's empty 4f level may really lie below the conduction band, and narrow the gap."], "values": {"volume_Å3_per_atom": 21.96, "density_g_per_cm3": 4.82, "formation_energy_eV_per_atom": -0.978, "band_gap_eV": 1.16, "least_direct_gap_eV": 1.41, "magnetic_order_without_4f_moments": "antiferromagnetic", "net_spin_moment_without_4f_moments_μB_per_formula_unit": 0.0, "largest_atomic_spin_moment_without_4f_moments_μB": 4.25}, "structure": {"cell": {"a": 3.877, "b": 10.145, "c": 12.117, "alpha": 93.53, "beta": 98.39, "gamma": 100.86}, "sites": [["Sm", "2i", 0.1151, 0.3448, 0.8622], ["Mn", "1a", 0, 0, 0], ["Mn", "2i", 0.2265, 0.9934, 0.382], ["Sb", "2i", 0.2773, 0.7339, 0.8193], ["Sb", "2i", 0.4957, 0.6633, 0.4483], ["S", "2i", 0.0909, 0.475, 0.6529], ["S", "2i", 0.1365, 0.0852, 0.1971], ["S", "2i", 0.184, 0.8614, 0.5441], ["S", "2i", 0.2669, 0.444, 0.1012], ["S", "2i", 0.4167, 0.8193, 0.0244], ["S", "2i", 0.4835, 0.1976, 0.7125]], "relaxed_in": "SCAN", "starting_structure": "a measured one from the Crystallography Open Database", "before_relaxation": {"space_group": "C2/m", "cell": {"a": 19.878, "b": 3.903, "c": 14.875, "beta": 126.63}, "sites": [["Sm", "4i", 0.24, 0, 0.1333], ["Mn", "2a", 0, 0, 0], ["Mn", "4i", 0.1987, 0, 0.3779], ["Sb", "4i", 0.1056, 0, 0.551], ["Sb", "4i", 0.4627, 0, 0.1893], ["S", "4i", 0.0561, 0, 0.1966], ["S", "4i", 0.1702, 0, 0.8946], ["S", "4i", 0.2549, 0, 0.7081], ["S", "4i", 0.348, 0, 0.5503], ["S", "4i", 0.3959, 0, 0.9754], ["S", "4i", 0.4107, 0, 0.346]]}}, "measured": ["Measured at an unlisted temperature, in space group C2/m: a = 19.878 Å, b = 3.903 Å, c = 14.875 Å and β = 126.63° (Zhao et al., Inorganic Chemistry, 2010; COD 4316011). The relaxed volume is 0.4% smaller. The relaxed crystal is less symmetric than the measured one: its cell's shape differs by strains of up to 1.0%, and its atoms are displaced by up to 0.24 Å."], "notes_on_the_results": {"notes": ["Relaxed Sm₂Mn₃Sb₄S₁₂: space group P-1, 21 atoms in the primitive cell, 21.96 Å³ per atom, 4.82 g/cm³", "The crystal began in space group C2/m with 21 atoms in the primitive cell, and lost some of that symmetry.", "Neighbours: Sm has 8 S at 2.86 to 2.96 Å. Mn1 has 6 S (2 at 2.44, 2 at 2.66 and 2 at 2.69 Å) [MnS₆ octahedron, uneven bonds, angles 86 to 94°]. Mn2 has 6 S (5 at 2.45 to 2.69 and 1 at 3.07 Å) [MnS₆ octahedron, uneven bonds, angles 83 to 100°]. Sb1 has 6 S at 2.53 to 3.11 Å [1 more S at 3.64 Å]. Sb2 has 5 S at 2.48 to 3.05 Å [1 more S at 3.58 Å]. S1 has 3 Sb (1 at 2.53, 1 at 2.69 and 1 at 3.11 Å) and 1 Sm at 2.93 Å. S2 has 2 Mn at 2.44 and 2.48 Å and 2 Sb at 2.65 and 2.68 Å. S3 has 3 Mn (1 at 2.45, 1 at 2.48 and 1 at 2.58 Å) and 2 Sb at 2.81 and 3.05 Å. S4 has 2 Sb at 2.83 and 2.87 Å and 3 Sm (1 at 2.86, 1 at 2.87 and 1 at 2.94 Å). S5 has 1 Sb at 2.53 Å, 2 Mn at 2.66 and 2.69 Å and 2 Sm at 2.94 and 2.95 Å. S6 has 1 Sb at 2.48 Å, 2 Mn at 2.69 and 3.07 Å and 2 Sm at 2.92 and 2.96 Å. The shortest Mn–Mn distance is 3.28 Å, Sb–Sb 3.62 Å, Mn–Sb 3.78 Å, Sm–Sm 3.88 Å, Sm–Mn 3.95 Å and Sm–Sb 3.96 Å.", "Formation energy: −0.978 eV per atom, from rhombohedral Sm (space group R-3m), antiferromagnetic δ-Mn (space group Im-3m, not its usual form), rhombohedral Sb (space group R-3m) and orthorhombic S₈ (space group Fddd).", "Magnetism: antiferromagnetic, with no net moment. Spins are opposed in all of the Mn2–Mn2 pairs at 3.28 Å and in none at 3.58 Å. The spins form alternating (102) layers, 3.0 Å apart. The moments within atomic spheres, whose radii are about 0.4 of each atom's shortest bond and so grow with it, are Mn1 ±4.25, Mn2 ±4.22 μB. Sm's 4f moment is left out, since its 4f electrons are held in the core.", "This is the lowest state found from 11 collinear starts. On the structure relaxed from parallel spins, rougher runs with fewer k-points give the states these energies in meV per Mn, by the share of pairs that are opposed: this order (half of Mn2–Mn2 at 3.52 Å, all of Mn1–Mn2 at 4.55 Å and half of Mn1–Mn1 at 10.15 Å), −29; all of Mn2–Mn2 at 3.52 Å, all of Mn1–Mn2 at 4.55 Å and all of Mn1–Mn1 at 10.15 Å, −23; all of Mn2–Mn2 at 3.52 Å, all of Mn1–Mn2 at 4.55 Å and none of Mn1–Mn1 at 10.15 Å, −23; parallel, 0. With each relaxed and with the full k-points, this state lies 36 meV per Mn below parallel spins. The list leaves out further states, from −18.8 up.", "Band gap (SCAN): 1.16 eV, indirect. The least direct gap is 1.41 eV. That is in the zone of the magnetic cell, which is twice as large as the crystal's primitive cell and folds its bands."]}, "run_times": {"this_calculation": ["The learned potential PET-OMat, first guess at the structure, which DFT may not use (21 atoms): 16 s on 4 vCPUs (AMD EPYC).", "VASP, SCAN single point, 16 runs (spin-polarised): from 5.4 min (21 atoms, 12 k-points, light settings) to 50 min (21 atoms, 80 k-points) on 16 vCPUs, summing to 7.2 h.", "VASP, SCAN single point (42 atoms, 24 k-points, spin-polarised): 54 min on 32 vCPUs (Intel Xeon).", "The learned potential PET-OMat, finite-difference Hessian to precondition DFT's relaxation, 2 runs: 15 s (21 atoms) and 16 s (42 atoms) on 4 vCPUs (AMD EPYC).", "VASP, SCAN relaxation, 2 runs (spin-polarised): 40 min (21 atoms, 24 k-points, 4 steps) and 1.9 h (42 atoms, 6 k-points, 7 steps) on 32 vCPUs.", "VASP, SCAN single point with band energies (42 atoms, 24 k-points, bands at 129 k-points, spin-polarised): 5.8 h on 32 vCPUs (AMD EPYC).", "Together these used 411 vCPU-hours."]}}